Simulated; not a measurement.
{"formula": "YMgRh4", "space_group": "F-43m", "property": "plasma frequency and Fermi velocity", "method": {"name": "r²SCAN", "program": "The DFT code and BoltzTraP2 26.3.1", "known_error": "In our tests on 28 metals, its plasma frequencies missed the measured ones by 13% in the median and were mostly too high, most of all in the magnets Fe and FeSn, at 1.7 and 2.6 times the measured."}, "notes": ["BoltzTraP2 interpolated the bands from 84 irreducible k-points. The sums over the Fermi surface are at 300 K, without spin–orbit coupling. The plasma frequency is Drude's, unscreened. All electrons are taken to have one mean free path λ, which isn't calculated. Correlations that make electrons heavier are left out."], "structure": {"cell": {"a": 7.38}, "sites": [["Y", "4a", 0, 0, 0], ["Mg", "4c", 0.25, 0.25, 0.25], ["Rh", "16e", 0.6245, 0.6245, 0.6245]], "relaxed_in": "r²SCAN", "starting_structure": "a calculated one, made by putting other elements into a structure from the Materials Project or the Crystallography Open Database and relaxing it with the learned potential PET-OMat"}, "values": {"plasma_frequency_eV": 4.55, "rms_fermi_velocity_1e5_m_per_s": 4.6, "resistivity_times_mean_free_path_1e-16_ohm_m2": 11.6}, "ground_state": {"method": "r²SCAN", "program": "dft", "energy_above_hull_meV_per_atom": 1, "magnetic_order": "none"}, "notes_on_the_results": {"notes": ["On their own k-mesh, these sums have 0.63 states per eV and atom at the Fermi level."]}, "run_times": {"this_property": ["r²SCAN single point with band energies, 3 runs (6 atoms, 432 k-points): from 10 s (bands at 35 k-points) to 30 s (bands at 320 k-points) on 4 vCPUs (AMD EPYC), summing to 53 s.", "BoltzTraP2, band interpolation and Boltzmann transport, 2 runs (6 atoms, 6 bands): 8 s (35 irreducible k-points) and 8 s (84 irreducible k-points) on 4 vCPUs (AMD EPYC).", "Together these used 4.6 vCPU-minutes."]}}